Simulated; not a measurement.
{"conductor": "HfN (rock salt)", "space_group": "Fm-3m (225)", "shape": "a free-standing (110) film", "atoms_in_the_bare_cut's_repeat": "Hf11N11", "nominal_thickness_nm_at_r²SCAN's_lattice": 1.75, "series": ["The (110) films of HfN (rock salt)", "Conductors' bare films of about 1.8 nm in thickness"], "about": "The ballistic conductance counts the channels that are open along the current, with the atoms at rest. It's the most that this perfect periodic structure could pass, with ideal contacts, and isn't a resistivity: a real line conducts far less once it's longer than a mean free path, and roughness can scatter its surface's states most.", "method": "Plane-wave PAW DFT in VASP, in r²SCAN, PBEsol and RPBE, at 450 eV, with the datasets N and Hf_pv, about 15 Å of vacuum and no dipole correction. The structure is r²SCAN's, and in PBEsol and RPBE it's scaled evenly to that method's own bulk volume, without being relaxed again. The self-consistent run, which gives the work function, has a Gaussian smearing of 0.06 eV, and k-points that span 60 Å or more. In its fixed potential we took the bands and their slopes at 150 k-points in r²SCAN. Our own script then continued each level linearly across its cell of that mesh, found the chemical potential at 300 K, and averaged the number of open channels over the electrons' energies. The bulk's values are calculated likewise, along the same direction. The nominal thickness is that of a layer that holds the conductor's atoms at the bulk's mean volume for an atom. The excess energy is at 0 K, over as much of the bulk crystal as its atoms make. 1 fΩ m² is 10⁻¹⁵ Ω m², and one quantum is 77.5 µS.", "structure_found_by": "It's a flat cut through the crystal. It keeps r²SCAN's bulk lattice along its plane, in the shortest repeat. PBEsol relaxed all its atoms, both as cut and from a shaken start with no symmetry. The shaken one ended no lower, to within 7 meV, so r²SCAN then relaxed the other. Longer repeats and other packings weren't searched, so it needn't be the lowest form, and a real film might reconstruct or break up. r²SCAN's relaxation has 0.1 eV of smearing, and k-points that span 40 Å or more. With those it also tried a start with parallel moments and one with mixed signs. The cell is 0.240 eV lower with moments, so it was relaxed again with them, and the other methods start from those. Each method's final run also started from larger moments, whose state is taken, with no further relaxation, if it's over 3 meV lower. Another magnetic order may be lower still.", "tests": "Our sums gave free electrons' exact conductance within 1% in one, two and three dimensions, but they can miscount at a node or a small gap, usually upwards, unless the mesh there is very fine. Several metals' bulk conductances are within about 1% of those that a second code, our DFT code, gave by another method, and CoSi's and CuAl2's within 3%. A finer mesh moved most tested bulks' by at most about 1%. In seven films, of Cu, Ru, Mo, NiAl, MoP, CoSi and NbAs, a cutoff of 600 eV, 5 Å more vacuum, denser k-points or a finer mesh for the bands moved r²SCAN's conductance by at most 1.1%, its excess energy by 0.4% and its work function by 0.03 eV (0.7%). ", "lab_check": "The conductance hasn't been checked against measurements. The work functions missed our check, on 24 clean faces of ten elements, in films of 1.5 nm or more, against Derry, Kern and Worth's recommended values (as arXiv:1902.07811 quotes them). On average r²SCAN's were 0.28 eV (5.9%) off, PBEsol's 0.20 eV (4.2%) and RPBE's 0.41 eV (8.7%), mostly too low, where our mark was 5%. Their changes between faces were 38 to 43% off, against a mark of 35%, though about 89% had the right sign.", "doubts": ["Some of these results are doubtful; see the notes after them."], "results": {"r²SCAN": {"ballistic_conductance_along": {"[1-10]": {"in_quanta_of_2e2_over_h_per_nm_of_width": 18.8, "per_area_of_the_cross_section_per_fOhm_m2": 0.831, "the_bulk's_per_fOhm_m2": 1.15, "over_the_bulk's": 0.719, "quanta_with_the_chemical_potential_shifted_by_eV": {"-0.2": 18.6, "-0.1": 18.6, "+0.1": 19.8, "+0.2": 19.4}, "percent_in_the_up_spin": 52, "conductivity_over_the_bulk's_if_all_states_had_one_lifetime": 0.514}, "[001]": {"in_quanta_of_2e2_over_h_per_nm_of_width": 19.6, "per_area_of_the_cross_section_per_fOhm_m2": 0.866, "the_bulk's_per_fOhm_m2": 1.07, "over_the_bulk's": 0.808, "quanta_with_the_chemical_potential_shifted_by_eV": {"-0.2": 17.6, "-0.1": 18.9, "+0.1": 20.4, "+0.2": 21.3}, "percent_in_the_up_spin": 51, "conductivity_over_the_bulk's_if_all_states_had_one_lifetime": 0.692}}, "density_of_states_at_the_chemical_potential_per_eV_and_atom_of_the_conductor": 0.315, "the_bulk's_density_of_states": 0.293, "work_function_eV": 3.83, "excess_energy_eV_per_atom": 0.225, "excess_energy_per_nominal_surface_J_m2": 2.77, "moments_in_the_atoms'_spheres_muB": {"least": -0.02, "most": 0.37, "sum": 0.73}}, "PBEsol": {"lengths_scaled_by": 0.9955, "ballistic_conductance_along": {"[1-10]": {"in_quanta_of_2e2_over_h_per_nm_of_width": 20.3, "per_area_of_the_cross_section_per_fOhm_m2": 0.9, "the_bulk's_per_fOhm_m2": 1.17, "over_the_bulk's": 0.769, "quanta_with_the_chemical_potential_shifted_by_eV": {"-0.2": 19.7, "-0.1": 19.5, "+0.1": 21.0, "+0.2": 20.2}, "percent_in_the_up_spin": 55, "conductivity_over_the_bulk's_if_all_states_had_one_lifetime": 0.504}, "[001]": {"in_quanta_of_2e2_over_h_per_nm_of_width": 20.0, "per_area_of_the_cross_section_per_fOhm_m2": 0.888, "the_bulk's_per_fOhm_m2": 1.08, "over_the_bulk's": 0.823, "quanta_with_the_chemical_potential_shifted_by_eV": {"-0.2": 18.2, "-0.1": 19.4, "+0.1": 19.9, "+0.2": 20.1}, "percent_in_the_up_spin": 52, "conductivity_over_the_bulk's_if_all_states_had_one_lifetime": 0.651}}, "density_of_states_at_the_chemical_potential_per_eV_and_atom_of_the_conductor": 0.358, "the_bulk's_density_of_states": 0.297, "work_function_eV": 3.79, "excess_energy_eV_per_atom": 0.247, "excess_energy_per_nominal_surface_J_m2": 3.05, "moments_in_the_atoms'_spheres_muB": {"least": 0.0, "most": 0.24, "sum": 0.52}}, "RPBE": {"lengths_scaled_by": 1.0108, "ballistic_conductance_along": {"[1-10]": {"in_quanta_of_2e2_over_h_per_nm_of_width": 19.3, "per_area_of_the_cross_section_per_fOhm_m2": 0.845, "the_bulk's_per_fOhm_m2": 1.13, "over_the_bulk's": 0.747, "quanta_with_the_chemical_potential_shifted_by_eV": {"-0.2": 19.0, "-0.1": 18.7, "+0.1": 20.2, "+0.2": 19.7}, "percent_in_the_up_spin": 54, "conductivity_over_the_bulk's_if_all_states_had_one_lifetime": 0.506}, "[001]": {"in_quanta_of_2e2_over_h_per_nm_of_width": 18.8, "per_area_of_the_cross_section_per_fOhm_m2": 0.823, "the_bulk's_per_fOhm_m2": 1.04, "over_the_bulk's": 0.789, "quanta_with_the_chemical_potential_shifted_by_eV": {"-0.2": 17.4, "-0.1": 18.1, "+0.1": 19.4, "+0.2": 20.2}, "percent_in_the_up_spin": 51, "conductivity_over_the_bulk's_if_all_states_had_one_lifetime": 0.655}}, "density_of_states_at_the_chemical_potential_per_eV_and_atom_of_the_conductor": 0.357, "the_bulk's_density_of_states": 0.315, "work_function_eV": 3.66, "excess_energy_eV_per_atom": 0.198, "excess_energy_per_nominal_surface_J_m2": 2.37, "moments_in_the_atoms'_spheres_muB": {"least": -0.01, "most": 0.32, "sum": 0.67}}, "PBEsol+SOC": {"no_result": "It's magnetic in PBEsol, and we added spin–orbit coupling only where there are no moments."}}, "agreement_on_the_conductance_per_area": {"[1-10]": {"range_across_methods_as_percent_of_their_mean": 8, "it_is": "below the bulk's in every method"}, "[001]": {"range_across_methods_as_percent_of_their_mean": 8, "it_is": "below the bulk's in every method"}}, "inside_the_film": {"about": "In r²SCAN. The shares of the conductance along [1-10] weigh each state by its projections on the atoms' spheres, which favour d orbitals.", "layers": 11, "spacings_of_the_top_layers_in_the_bulk_and_here_A": [[1.593, 1.448], [1.593, 1.658], [1.593, 1.608]], "percent_of_the_conductance_by_layer_from_the_top": [["HfN", 11.8], ["HfN", 6.2], ["HfN", 8.6], ["HfN", 9.6], ["HfN", 9.4], ["HfN", 8.5], ["HfN", 9.4], ["HfN", 9.6], ["HfN", 8.6], ["HfN", 6.2], ["HfN", 11.8]]}, "structure_in_r²SCAN": {"repeat_A": [[3.1866, 0.0, 0.0], [0.0, 4.5065, 0.0]], "currents'_directions": {"[1-10]": [1.0, 0.0, 0.0], "[001]": [0.0, 1.0, 0.0]}, "atoms_A": [["N", 0.0, 2.253, 7.598], ["Hf", 0.0, 0.0, 7.497], ["N", 1.593, 0.0, 9.013], ["Hf", 1.593, 2.253, 8.978], ["N", 0.0, 2.253, 10.67], ["Hf", 0.0, 0.0, 10.637], ["N", 1.593, 0.0, 12.26], ["Hf", 1.593, 2.253, 12.262], ["N", 0.0, 2.253, 13.837], ["Hf", 0.0, 0.0, 13.87], ["N", 1.593, 0.0, 15.45], ["Hf", 1.593, 2.253, 15.45], ["N", 0.0, 2.253, 17.063], ["Hf", 0.0, 0.0, 17.03], ["N", 1.593, 0.0, 18.64], ["Hf", 1.593, 2.253, 18.638], ["N", 0.0, 2.253, 20.23], ["Hf", 0.0, 0.0, 20.263], ["N", 1.593, 0.0, 21.887], ["Hf", 1.593, 2.253, 21.922], ["N", 0.0, 2.253, 23.302], ["Hf", 0.0, 0.0, 23.403]], "their_moments_muB": [0.0, 0.38, 0.01, 0.01, 0.0, -0.02, 0.0, 0.01, 0.0, 0.0, 0.0, -0.01, 0.0, 0.0, 0.0, 0.01, 0.0, -0.02, 0.01, 0.01, 0.0, 0.38]}, "notes_on_the_results": {"doubts": ["It has moments in r²SCAN, unlike the bulk in these runs. r²SCAN tends to overestimate a metal's moments, so they may be too large or spurious."]}, "run_times": ["r²SCAN relaxation of a bulk crystal, in VASP, 2 runs (2 atoms): 39 to 47 s each on 16 vCPUs (AMD EPYC, Intel Xeon).", "r²SCAN bands of a bulk crystal, in VASP (2 atoms): 215 s on 16 vCPUs (AMD EPYC).", "PBEsol relaxation of a bulk crystal, in VASP, 2 runs (2 atoms): 14 to 15 s each on 16 vCPUs (AMD EPYC, Intel Xeon).", "PBEsol bands of a bulk crystal, in VASP (2 atoms): 119 s on 16 vCPUs (AMD EPYC).", "RPBE relaxation of a bulk crystal, in VASP, 2 runs (2 atoms): 7 to 13 s each on 16 vCPUs (AMD EPYC).", "RPBE bands of a bulk crystal, in VASP (2 atoms): 96 s on 16 vCPUs (Intel Xeon).", "PBEsol bands with spin–orbit coupling of a bulk crystal, in VASP (2 atoms): 427 s on 16 vCPUs (Intel Xeon).", "PBEsol relaxation of a film, in VASP, 2 runs (22 atoms): 1,023 to 2,057 s each on 16 vCPUs (AMD EPYC, Intel Xeon).", "r²SCAN relaxation of a film, in VASP, 2 runs (22 atoms): 3,572 to 4,068 s each on 16 vCPUs (AMD EPYC, Intel Xeon).", "r²SCAN single point of a film, in VASP, 3 runs (22 atoms): 3,093 to 3,746 s each on 16 vCPUs (AMD EPYC, Intel Xeon).", "r²SCAN bands of a film, in VASP (22 atoms): 9,208 s on 16 vCPUs (AMD EPYC).", "r²SCAN single point of a bulk crystal, in VASP (2 atoms): 165 s on 16 vCPUs (AMD EPYC).", "PBEsol bands of a film, in VASP (22 atoms): 5,450 s on 16 vCPUs (AMD EPYC).", "PBEsol single point of a film, in VASP (22 atoms): 2,408 s on 16 vCPUs (AMD EPYC).", "PBEsol single point of a bulk crystal, in VASP (2 atoms): 73 s on 16 vCPUs (AMD EPYC).", "RPBE bands of a film, in VASP (22 atoms): 3,836 s on 16 vCPUs (Intel Xeon).", "RPBE single point of a film, in VASP (22 atoms): 927 s on 16 vCPUs (AMD EPYC).", "RPBE single point of a bulk crystal, in VASP (2 atoms): 45 s on 16 vCPUs (AMD EPYC)."]}